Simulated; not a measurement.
{"film": "amorphous In–Ga oxide (In:Ga = 2:1)", "defect": "one added H", "method": "Plane-wave PAW DFT in VASP 6.6.1, with the potentials In_d, Ga_d_GW, Zn, O and H, at 450 eV, in a periodic amorphous cell of about 72 metal atoms, made self-consistent at the one k-point (¼, ¼, ¼). Each run begins with a rough one in PBEsol, which in a charged cell gives a BRMIX warning, as it starts from neutral atoms. Every run is a single point at a structure that r²SCAN relaxed in our DFT code, in a cell that a learned potential had quenched. A defect's structure is a minimum from a search about one site. It needn't be the lowest there, nor its charge the stable one. The cell has one defect for about 100 O, and a uniform background cancels any charge. Its O are matched to the perfect film's by the least movement, which also names any vacant site, and a distance from the defect is from the nearest of that site and its H. r²SCAN and LAK are meta-GGAs, and HSE06 is a screened hybrid. A quadrupole coupling, as NMR sees it, is C_Q = eQV_zz/h, where V_zz is the largest principal value in size of the electric field gradient at the nucleus, with the atoms at rest and no spin. η is that tensor's asymmetry, from 0 to 1, and near 1 the sign of C_Q means little. Q is 2.85783 for ²H, −25.58 for ¹⁷O, 772 for ¹¹⁵In, 107 for ⁷¹Ga and 122 for ⁶⁷Zn, in mb (Pyykkö, Mol. Phys. 116, 1328, 2018), the last good to 8%. The cores are frozen, so their polarisation is left out. The atoms described are any H, any hydroxyl's O, the nearest metal to any H on metal and, where electrons are trapped, the nearby metal or pair of metals whose spheres gain most s electrons in r²SCAN. Beside an H, those must also match the metals that hold the electrons in our DFT code. If that leaves no O or no metal, the most changed one is added, which is that within 4 Å whose 1s level the defect moves most, up or down. In, Ga and Zn count as bonded to O within 2.65, 2.35 and 2.5 Å, and to H within 2.45, 2.2 and 2.25, and H to O within 1.3.", "film's_making": "The film is modelled by 8 cubic, periodic and stoichiometric cells of 180 atoms, with no surface and no hydrogen of their own. A learned potential cooled each from a melt, at 10 K/ps from 1,900 to 700 K, at no pressure. r²SCAN relaxed the cells to zero pressure, though a cube keeps a shear stress of about 1 GPa, and aged them: it put a vacancy (neutral, and +2) or a proton at each O, or a hydride beside each metal atom, relaxed, undid that and relaxed again, and kept any form that was over 0.04 eV lower with no O–O or metal–metal bond. A wider search can still find lower ones. A sputtered or ALD film isn't made so, and its structure may differ.", "known_errors": "Against PySCF's r²SCAN with all electrons in 11 small molecules, the gradients at In, Ga and Zn were on average 10 to 12% too small with the usual potentials, and 2 to 4% with semicore ones, which free the next s and p shells. With either they were about 4% too small at O, and 3% too large at H. In four cells of amorphous InGaZnO₄, semicore potentials raised In's by 10%, Ga's by 9% and Zn's by 4%. No value here is corrected for that. In five defects' cells with the usual potentials, a cutoff of 600 eV or four k-points moved an element's in r²SCAN by under 1% on average. No larger cell was tried, and no second code has repeated a film.", "lab_check": "Against seven measured couplings of Zn, Ga and O in crystalline oxides and hydroxides, r²SCAN's median miss was 20%, which misses our bar of 15%, LAK's 20% and HSE06's 18%. r²SCAN's were 20 to 26% too small at three Ga, 43% at the one Zn, and up to 17% too large at three O. With semicore potentials, which we tried afterwards, its median miss was 18%. We found none at In or H, or in a film.", "series": "Quadrupole couplings: added H atoms in amorphous In–Ga oxide (In:Ga = 2:1)", "cell": {"name": "cell 7, site 137", "atoms_with_no_defect": "In48 Ga24 O108", "side_Å": 13.21, "film's_density_g/cm³": 6.44}, "charge": "+1", "hydrogen_is": "a hydroxyl", "atoms_within_4_Å_of_the_defect_or_described_below,_by_their_numbers_in_this_cell,_xyz_in_Å": "H 180: 0.00 0.00 0.00; O 119: -0.16 0.26 0.94; O 153: 0.93 -0.63 -1.45; O 93: -2.00 -0.23 -0.98; In 16: -2.08 1.13 0.83; In 5: 0.09 -1.52 2.04; O 107: 2.05 1.56 -0.19; In 7: 2.51 -0.66 -0.12; O 165: -0.77 -2.59 0.03; In 28: -0.67 -1.77 -2.14; Ga 68: 1.15 2.64 0.97; O 110: 2.19 -1.04 1.88; In 13: 1.19 1.10 -2.61; O 123: -0.63 3.00 0.67; In 24: -2.17 1.30 -2.41; O 150: -0.21 2.64 -2.30; O 114: -0.69 0.08 -3.52; O 178: 0.20 -0.29 3.76; O 137: -2.76 2.54 -0.75; O 112: -1.88 1.80 2.88; O 179: -3.43 -0.15 1.82", "nuclei": [{"nucleus": "²H of atom 180", "is": "a hydroxyl's H", "neighbours_(and_how_many_O_each_metal_has)": "nearest O at 0.982 and 1.83 Å; its O has In at 2.10 Å (6 O), In at 2.12 Å (6 O)", "C_Q_MHz": {"r²SCAN": 0.237, "LAK": 0.235, "HSE06": 0.238}, "η": {"r²SCAN": 0.07, "LAK": 0.07, "HSE06": 0.08}}, {"nucleus": "¹⁷O of atom 119", "is": "a hydroxyl's O", "neighbours_(and_how_many_O_each_metal_has)": "In at 2.10 Å (6 O), In at 2.12 Å (6 O); H at 0.982 Å", "from_the_defect_Å": 0.98, "in_the_perfect_film": "Ga at 1.86 Å (4 O), In at 2.06 Å (6 O), In at 2.09 Å (6 O)", "moved_from_there_Å": 0.08, "in_the_perfect_film_in_r²SCAN": {"C_Q_MHz": 5.21, "η": 0.54}, "C_Q_MHz": {"r²SCAN": -4.94, "LAK": -5.29, "HSE06": -4.91}, "η": {"r²SCAN": 0.84, "LAK": 0.71, "HSE06": 0.9}}, {"nucleus": "⁷¹Ga of atom 68", "is": "the most changed metal within 4 Å", "neighbours": "O at 1.82, 1.82, 1.85 and 1.95 Å; nearest metal In at 3.04 Å", "from_the_defect_Å": 3.04, "in_the_perfect_film": "O at 1.83, 1.83, 1.85 and 1.86 Å; nearest metal In at 3.04 Å", "moved_from_there_Å": 0.8, "in_the_perfect_film_in_r²SCAN": {"C_Q_MHz": -20.1, "η": 0.66}, "C_Q_MHz": {"r²SCAN": -25.6, "LAK": -25.8, "HSE06": -26.7}, "η": {"r²SCAN": 0.72, "LAK": 0.73, "HSE06": 0.7}}], "other_atoms_within_4_Å": {"columns": "the atom (and its neighbours), its distance from the defect in Å, C_Q in MHz in the perfect film in r²SCAN, the same here in r²SCAN, LAK and HSE06, and η here in r²SCAN", "rows": ["O 153 (In3) 1.83 5.70 4.67 4.29 4.97 0.20", "O 93 (In4) 2.24 2.82 -2.70 -2.62 -2.76 0.89", "In 16 (6 O) 2.51 92 -73 -73 -79 0.78", "In 5 (6 O) 2.54 -183 -159 -158 -167 0.62", "O 107 (In3Ga) 2.59 2.82 3.35 3.07 3.57 0.73", "In 7 (6 O) 2.60 264 280 279 293 0.64", "O 165 (In3Ga) 2.70 -2.31 -2.30 -2.28 2.36 1.00", "In 28 (7 O) 2.85 -163 -159 -160 -165 0.84", "O 110 (In3) 3.07 2.47 2.71 2.56 2.83 0.70", "In 13 (6 O) 3.07 172 168 168 176 0.26", "O 123 (In3Ga) 3.13 2.38 2.12 2.01 2.21 0.74", "In 24 (6 O) 3.50 -226 -242 -240 -254 0.62", "O 150 (In3Ga) 3.51 3.48 3.49 3.29 3.65 0.61", "O 114 (In4, was In4Ga) 3.59 2.13 1.68 1.56 1.77 0.92", "O 178 (In3) 3.78 4.73 4.77 4.34 5.08 0.72", "O 137 (In4) 3.82 4.72 4.56 4.39 4.67 0.39", "O 112 (In2Ga) 3.88 5.56 5.51 5.15 5.73 0.61", "O 179 (In3) 3.88 4.38 4.41 4.13 4.65 0.58"]}, "run_times": ["r²SCAN ground state, with core levels and field gradients, in VASP, 2 runs (180 to 181 atoms): 545 to 745 s each on 16 vCPUs (AMD EPYC, Intel Xeon).", "LAK ground state, with core levels and field gradients, in VASP (181 atoms): 1,119 s on 16 vCPUs (AMD EPYC).", "HSE06 ground state, with core levels and field gradients, in VASP (181 atoms): 2,879 s on 16 vCPUs (Intel Xeon)."]}